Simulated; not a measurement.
{"formula": "Na4Ag3Cl8", "space_group": "C2/m", "property": "magnetic ground state among collinear orders", "method": {"name": "r²SCAN", "program": "dft", "known_error": "On oxides and halides that come out as metals without a U in our tests, it told rightly whether a magnet has a net moment or is an antiferromagnet in 25 of 44, and gave moments to 32 of 38 that have no magnetic order. Its competing phases and elements may have used any of our builds. Put on one zero, their energies agreed within 0.13 meV per atom in nine of ten, but about one magnetic run in fifty ended in another state."}, "notes": ["The moments are spins alone, and a site's is that within a sphere whose radius is about 0.4 of its atom's shortest bond.", "A label such as Ag1 counts that element's sites, in the structure's order.", "Without a U, r²SCAN can turn an insulating oxide or halide with moments into a metal.", "r²SCAN can give a metal moments that are too large, or that the real one lacks, and can choose the wrong order."], "caution": "Some of these results are doubtful; see the notes after them.", "values": {"magnetic_order": "ferromagnetic", "kind_of_order_is_decided_in_this_method": true, "net_moment_μB_per_formula_unit": 0.32, "magnetisation_T": 0.011, "site_moments_μB": {"Ag1": 0.14, "Cl4": 0.04}, "spin_polarisation_at_fermi_level_percent": -55, "list_of_orders": [{"order": "parallel spins", "energy_meV_per_magnetic_atom": 0}, {"order": "no moments", "energy_meV_per_magnetic_atom": 11.3}]}, "structure": {"cell": {"a": 10.71, "b": 10.864, "c": 7.781, "beta": 132.88}, "sites": [["Na", "2a", 0, 0, 0], ["Na", "2d", 0, 0.5, 0.5], ["Na", "4e", 0.25, 0.25, 0], ["Ag", "2b", 0, 0.5, 0], ["Ag", "4f", 0.25, 0.25, 0.5], ["Cl", "4g", 0, 0.2502, 0], ["Cl", "4h", 0, 0.2487, 0.5], ["Cl", "4i", 0.2428, 0, 0.4931], ["Cl", "4i", 0.2693, 0, 0.0192]], "relaxed_in": "r²SCAN", "starting_structure": "a calculated one from the Alexandria database"}, "ground_state": {"method": "r²SCAN", "program": "dft", "energy_above_hull_meV_per_atom": 26}, "notes_on_the_results": {"notes": ["By their coarse meshes of k-points, the list's energies can be several meV off.", "The polarisation is averaged over about 0.1 eV, and is negative since it favours the minority spin.", "This is the lowest state found from seven collinear starts. The list's distances and energies, per magnetic atom, are from rougher runs with fewer k-points, on the structure relaxed from parallel spins. With the full k-points, and relaxed only where that promised a gain, the best other state lies 10.0 meV per magnetic atom higher. The atoms that count as magnetic here are 1/3 of the Ag."]}}